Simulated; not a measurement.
{"formula": "YPtSb", "space_group": "F-43m", "property": "point defect", "of": {"defect": "Sn on Sb's site"}, "method": {"name": "r²SCAN supercell at one k-point, searched from several starting structures in PBEsol, corrected for its size, and set against HSE06's band edges", "program": "VASP 6.6.1, with our DFT code for the band edges and the permittivity, and pydefect 0.10.1 for the correction", "known_error": "Twenty-four acceptors' levels were 0.26 eV from measured ones on average, and mostly too deep; formation energies were 0.5 eV off for Schottky and Frenkel pairs, nearly all in halides, and a like calculation of neutral oxygen vacancies was 0.8 eV off."}, "notes": ["This method can miss carriers that trap themselves on low-spin Co in its oxides, so it may miss one on Pt here, and a shallow level may in truth be deep.", "Only the nearest neighbours are listed, so longer bonds may be left out.", "The remaining notes are on the crystal's structure and ground state.", "The ground state's two gaps alone don't show whether spin–orbit coupling has inverted the bands.", "With spin–orbit coupling a gap in r²SCAN is usually too narrow, unless the bands are inverted, so it needn't be nearer the real one than the gap without."], "caution": "Some of these results are doubtful; see the notes after them.", "values": {"host_band_gap_eV": 0.79, "stable_charges": [0, -1], "transition_levels": [{"charges": "0/-1", "above_valence_band_eV": 0.01, "below_conduction_band_eV": 0.78, "kind": "shallow acceptor"}], "formation_energy_with_fermi_level_at_valence_band_top_eV": {"0": -0.13, "-1": -0.11}, "formation_energy_with_fermi_level_in_mid_gap_eV": -0.51, "growth_for_these_energies": {"favours_the_defect": "most", "chemical_potentials_from_elements_at_0_K_eV": {"Sn": -0.02, "Sb": -0.55}, "in_equilibrium_with": ["solid YPtSn (structure by analogy)"]}}, "structure": {"cell": {"a": 6.585}, "sites": [["Y", "4a", 0, 0, 0], ["Pt", "4c", 0.25, 0.25, 0.25], ["Sb", "4b", 0.5, 0.5, 0.5]], "relaxed_in": "r²SCAN", "starting_structure": "a measured one from the Crystallography Open Database"}, "ground_state": {"method": "r²SCAN", "program": "our DFT code", "energy_above_hull_meV_per_atom": 0, "magnetic_order": "none"}, "notes_on_the_results": {"notes": ["Its formation energy is below zero at every Fermi level, so either the crystal takes up this defect in bulk, or a competing phase that would limit it isn't listed.", "Charges from +1 to −1 were calculated, in a supercell of 48 atoms whose images lie 11.4 Å apart. There, at one mean-value k-point, away from Γ, VASP relaxed six defect structures with PBEsol, and then, with r²SCAN, the best at each charge that the defect held. A relaxation stops, often at its first step in the second functional, once it is predicted to gain under 4 meV more in the first or 8 meV in the second, and that gain is counted. One that runs out of steps may have up to 50 meV left. The size correction (after Kumagai and Oba) uses a static permittivity of 19.3. Across a direct gap of only 0.46 eV that permittivity may be too large, and so the correction too small.", "Aligned by the mean electrostatic potential, HSE06's valence-band top lies 0.14 eV below r²SCAN's, and its conduction-band bottom 0.21 eV above r²SCAN's, whose gap is 0.44 eV with the supercell's settings. These values leave out spin–orbit coupling, which narrows the ground state's gap by 0.21 eV. Unless it is said below, a deep level stays put while those edges move, so its depth changes by that edge's shift.", "The level (0/−1) is shallow: no deeper state of its hole was found by a search that began in PBEsol, and a hydrogen-like model with a calculated band mass of 0.32 free-electron masses binds it by roughly 0.012 eV.", "At a charge of −1, it has 4 Pt at 2.85 Å and 6 Y at 3.27 Å, where Sb had 4 Pt at 2.85 Å and 6 Y at 3.29 Å.", "The remaining notes are on the crystal's structure and ground state.", "Without spin–orbit coupling, a narrow gap in r²SCAN of a compound of Sb, Te, Hg or Tl can be too wide as well as too narrow."]}, "run_times": {"this_property": ["Our DFT code, r²SCAN single point (3 atoms, 5×5×5 k-mesh): 6 s on 4 vCPUs (AMD EPYC).", "Our DFT code, HSE06 single point (3 atoms, 6×6×6 k-mesh): 9 s on 16 vCPUs (AMD EPYC).", "Our DFT code, r²SCAN single point with band energies (3 atoms, 7×7×7 k-mesh, bands at 4 k-points): 5 s on 4 vCPUs (AMD EPYC).", "Our DFT code, r²SCAN DFPT Γ-point phonons, permittivity and Born charges with their ground state (3 atoms, 8×8×8 k-mesh, further k-points of its own for the field's response): 38 s on 4 vCPUs (AMD EPYC).", "pydefect, finite-size charge corrections, 5 runs: 2 s each on 4 vCPUs, summing to 10 s.", "Its runs, timed or not, include those on the perfect crystal, and any on an element, but not those behind its hull of competing phases."]}}